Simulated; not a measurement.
{"formula": "CaMg7Si8O24", "space_group": "P1", "property": "refractive index and optical absorption", "method": {"name": "r²SCAN by independent particles, moved to HSE06's gap, without excitons, local fields, phonons or spin–orbit coupling", "program": "dft", "known_error": "In our tests on 54 crystals with direct gaps over 1.2 eV, it missed the refractive index measured below the gap by 3% on average, while Abbe numbers were about a quarter too high, and absorption near the edge was often only half the measured."}, "notes": ["The onsets share the error of HSE06's gap. In our tests on 19 crystals other than halides to which it gave over 6 eV, HSE06 missed the measured gap, mostly an edge of absorption, by 0.65 eV on average, and was usually too narrow.", "The remaining notes are on the crystal's structure and ground state.", "The gap in r²SCAN is typically 20 to 30% too narrow, by our tests."], "values": {"refractive_index_at_long_wavelengths": 1.63, "electronic_permittivity": 2.65, "refractive_index_at_589_nm": 1.64, "refractive_index_at_589_nm_by_polarisation": {"at 39° from a": 1.63, "along b": 1.64, "at 26° from c": 1.65}, "birefringence_at_long_wavelengths": 0.016, "birefringence_at_589_nm": 0.016, "abbe_number": 79, "onset_of_direct_absorption_at_1_per_μm_eV": 7.02, "onset_above_band_gap_eV": 0.3, "onset_of_direct_absorption_at_10_per_μm_eV": 8.18, "direct_absorption_at_589_nm_per_μm": 0, "efficiency_of_an_ideal_solar_cell_0.5_μm_thick_by_direct_absorption_percent": 0.0}, "structure": {"cell": {"a": 5.233, "b": 8.861, "c": 9.451, "alpha": 89.68, "beta": 76.83, "gamma": 89.92}, "sites": [["Ca", "1a", -0.0006, 0.0016, -0.0025], ["Mg", "1a", 0.4361, 0.4761, 0.5145], ["Mg", "1a", 0.4447, 0.1156, 0.5124], ["Mg", "1a", 0.4901, 0.8053, 0.0118], ["Mg", "1a", 0.4939, 0.4549, 0.0145], ["Mg", "1a", 0.9409, 0.9511, 0.5115], ["Mg", "1a", 0.943, 0.3112, 0.5122], ["Mg", "1a", 0.9936, 0.6188, 0.0101], ["Si", "1a", 0.1603, 0.3033, 0.81], ["Si", "1a", 0.2168, 0.6239, 0.3068], ["Si", "1a", 0.2393, 0.1243, 0.2232], ["Si", "1a", 0.2845, 0.7949, 0.7095], ["Si", "1a", 0.6565, 0.1192, 0.8031], ["Si", "1a", 0.7166, 0.8035, 0.3048], ["Si", "1a", 0.7339, 0.3099, 0.221], ["Si", "1a", 0.782, 0.6218, 0.7103], ["O", "1a", 0.1035, 0.6594, 0.6563], ["O", "1a", 0.164, 0.1251, 0.3983], ["O", "1a", 0.1725, 0.4632, 0.3845], ["O", "1a", 0.2143, 0.792, 0.8852], ["O", "1a", 0.2147, 0.4477, 0.8981], ["O", "1a", 0.2169, 0.9459, 0.6309], ["O", "1a", 0.2245, 0.308, 0.6347], ["O", "1a", 0.2786, 0.6239, 0.1312], ["O", "1a", 0.2827, 0.9639, 0.1473], ["O", "1a", 0.3464, 0.17, 0.8596], ["O", "1a", 0.4705, 0.6863, 0.3697], ["O", "1a", 0.4909, 0.2362, 0.1569], ["O", "1a", 0.6043, 0.757, 0.6538], ["O", "1a", 0.6582, 0.3071, 0.396], ["O", "1a", 0.6757, 0.9645, 0.3821], ["O", "1a", 0.6894, 0.9613, 0.8757], ["O", "1a", 0.711, 0.6171, 0.8868], ["O", "1a", 0.7145, 0.4734, 0.631], ["O", "1a", 0.7303, 0.1243, 0.6279], ["O", "1a", 0.7636, 0.4683, 0.1392], ["O", "1a", 0.7765, 0.7982, 0.1299], ["O", "1a", 0.852, 0.2402, 0.8656], ["O", "1a", 0.9718, 0.7416, 0.3679], ["O", "1a", 0.9939, 0.2027, 0.1638]], "relaxed_in": "r²SCAN", "starting_structure": "a calculated one from the Materials Project"}, "ground_state": {"method": "r²SCAN", "program": "dft", "energy_above_hull_meV_per_atom": 11, "magnetic_order": "none"}, "notes_on_the_results": {"notes": ["Every transition is moved up by 1.07 eV, which makes the least direct gap 6.72 eV, as in HSE06. That is also its band gap.", "The transition across r²SCAN's least direct gap, at Γ, is weak: its Kane energy 2|p|²/m is 0.33 eV, as a mean over polarisations. The first transition at that point whose mean Kane energy is 1 eV or more lies 1.06 eV higher.", "Some polarisation reaches 1 per μm at 6.82 eV, and at 7.39 eV all of them do, a spread of 0.57 eV. The first polarisation lies at 27° from a and the last nearly perpendicular to the ac plane, 88° apart.", "Up to 14 eV, the mean ε₂, smoothed by 0.1 eV, has a peak of 3.3 at 12.0 eV."]}, "run_times": {"this_property": ["HSE06 single point with band energies (40 atoms, 16 k-points, bands at 4 k-points): 43 s on 16 vCPUs (AMD EPYC).", "r²SCAN single point with independent-particle optics (40 atoms, 48 k-points, 240 bands, k·p interpolation between the k-points): 61 s on 16 vCPUs (AMD EPYC).", "r²SCAN single point with independent-particle optics (40 atoms, 48 k-points, 1 k-point for the optics, 78 empty bands): 36 s on 16 vCPUs (AMD EPYC).", "Together these used 37 vCPU-minutes."]}}